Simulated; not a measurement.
{"material": "amorphous Al₆₀Si₄₀ oxynitride with 31% N", "nominal_atomic_percent": {"Al": 24.27, "N": 18.46, "O": 41.09, "Si": 16.18}, "how_its_cells_were_made": "The learned potential PET-MAD-S 1.6 cooled 6 melts of about 100 atoms (starting temperature 3800 to 4200 K) at 84 to 92 K/ps, with its pressure corrected to DFT's, to 45% of their starting temperature, and then to 300 K in a few ps. VASP, in r²SCAN+rVV10 without spin, then relaxed each glass's atoms and volume at 0 K. Springs kept the hot anions from pairing. So fast a quench leaves more disorder than a real glass has, and the composition may really crystallise or unmix.", "cells": 6, "density": {"method": "The volume that VASP's r²SCAN+rVV10 gave after the learned potential's quench.", "known_error": "It was 4% from the measured density (root mean square) in 45 oxide glasses and dense films.", "g_per_cm3": 3.01}, "thermal_conductivity": {"method": "Calculated by the harmonic theory of Allen and Feldman, in r²SCAN+rVV10 without spin, by our plane-wave PAW DFT code. That relaxed each cell's atoms again at its volume, to 0.003 eV/Å, and found its force constants by perturbation theory, at 500 eV and Γ. They were interpolated to 4×4×4 wavevectors, with the long-ranged forces of the Born charges. A mode's diffusivity sums its couplings to the others by the heat flux, and we gave that sum's delta function a Gaussian's standard deviation of 1.6 meV, which is four spacings of the lower half of the modes. The modes have Bose–Einstein statistics, and the structure is frozen at every temperature. Anharmonicity, the long free paths of sound waves, any electrons' heat and a film's interfaces are left out.", "known_error": "It usually reads low, and it failed its check on films. For about 55 bulk oxide glasses at room temperature, it gave a median 0.8 of the measured value, and 0.65 to 1.1 for eight in ten. About a quarter of those were measured as diffusivities, which we multiplied by our own heat capacities. For 19 oxide and nitride films the median was 0.8 too, but that range was 0.5 to 1.6, and it predicted the changes between one laboratory's films no better than assuming none. In–Zn and In–Ga–Zn oxides read 0.45 to 0.75, and no oxide of Hf or Zr could be checked. Other temperatures are nearly unchecked, and the cold values can be much lower still, as Si₃N₄'s was at 100 K.", "numerical_tests": "In tests on three to fourteen oxide cells each, other k-points, a higher cutoff or HSE06 moved the value at 300 K by under 2%. Twice the atoms moved Al₂O₃'s by 2%, and SiO₂'s by −1 ± 8%. VASP's force constants, with our own sum, agreed within 3% in two cells.", "cautions": ["Some of these results are doubtful; see the notes after them."], "at_300_k_w_per_m_k": 1.31, "its_standard_error_over_the_cells": 0.03, "by_cell_at_300_k_w_per_m_k": {"1": 1.27, "2": 1.27, "3": 1.35, "4": 1.43, "5": 1.35, "6": 1.22}, "thermal_diffusivity_at_300_k_mm2_per_s": 0.582, "by_temperature_w_per_m_k": {"100 K": 0.508, "150 K": 0.801, "200 K": 1.03, "250 K": 1.19, "300 K": 1.31, "400 K": 1.48, "500 K": 1.57, "600 K": 1.63}, "notes_on_the_results": {"cautions": ["In cells 2, 3 and 4, halving or doubling the Gaussian changes the value at 100 K by 12 to 14%."]}}, "minimum_thermal_conductivity": {"method": "Cahill and Pohl's formula, for comparison, with the speeds of sound from Voigt's averages of VASP's r²SCAN+rVV10 elastic constants. For those a learned potential proposed how the ions follow a strain.", "known_error": "For about 75 oxides and nitrides, the value at 300 K was a median 1.0 times the measured one, and 0.7 to 1.6 for eight in ten. Such cells' Young's moduli average about a fifth under the measured ones, so the speeds are probably a tenth low.", "longitudinal_and_transverse_speeds_km_per_s": [8.32, 4.65], "at_300_k_w_per_m_k": 1.4, "at_high_temperature_w_per_m_k": 2.0}, "thermodynamics": {"method": "Our harmonic sums over the same r²SCAN+rVV10 modes of our DFT code, at constant volume.", "known_error": "They weren't checked against measurements. They leave out anharmonicity, expansion, the glass transition and the configurational entropy.", "heat_capacity_j_per_g_k": {"100 K": 0.209, "150 K": 0.374, "200 K": 0.522, "250 K": 0.647, "300 K": 0.749, "400 K": 0.897, "500 K": 0.991, "600 K": 1.05}, "vibrational_entropy_at_300_k_j_per_k_and_mole_of_atoms": 12.3, "zero_point_energy_mev_per_atom": 98.9}, "vibrations": {"method": "Our sums over the same harmonic r²SCAN+rVV10 modes and Allen–Feldman diffusivities of our DFT code, with the cells pooled. A participation ratio is 1 where all atoms share a mode's energy equally.", "known_error": "They weren't checked against measurements. In four cells of various glasses, VASP's wavenumbers agreed within about 5 cm⁻¹ (root mean square). So small a cell describes the lowest band poorly, and overstates a localised mode's participation ratio.", "columns": ["per cent of the modes", "their mean diffusivity in mm²/s", "per cent of the conductivity at 300 K", "their mean participation ratio at Γ", "per cent of the infrared intensity at Γ, by the Born charges of every cell"], "by_wavenumber_per_cm": {"0 to 100": [1.8, 1.61, 8.3, 0.28, 0.3], "100 to 200": [9.8, 0.807, 21.4, 0.46, 1.5], "200 to 300": [13.6, 0.685, 23.4, 0.47, 3.1], "300 to 400": [14.2, 0.597, 19.1, 0.48, 6.5], "400 to 500": [11.4, 0.511, 11.4, 0.48, 7.9], "500 to 600": [10.2, 0.433, 7.3, 0.42, 9.9], "600 to 700": [9.8, 0.319, 4.2, 0.36, 13.8], "700 to 800": [8.6, 0.239, 2.2, 0.27, 16.1], "800 to 900": [7.4, 0.215, 1.3, 0.2, 15.1], "900 to 1000": [5.9, 0.205, 0.8, 0.15, 12.1], "1000 to 1100": [4.8, 0.225, 0.5, 0.11, 9.7], "1100 to 1200": [2.3, 0.187, 0.2, 0.06, 3.8], "1200 to 1300": [0.1, 0.034, 0.0, 0.03, 0.1]}}, "dielectric_response": {"method": "Perturbation theory in r²SCAN+rVV10 by our DFT code, on a shifted 2×2×2 mesh, with the ions' part from the harmonic modes at Γ. One soft mode can dominate that part in a cell, so these are medians over every cell.", "known_error": "These weren't themselves checked against measurements. In 356 oxide cells both constants were a median 2% above those of a method in VASP, whose static constant erred by about 25% against measured oxides. That one was 1.6 to 1.8 times too high for five of nine films with much La or Zr, and only 0.4 to 0.6 of the four highest measured constants, those of Nb₂O₅, SrTa₂O₆, LaLuO₃ and a bismuth borate.", "electronic_dielectric_constant": 3.13, "static_dielectric_constant": 8.25, "mean_born_charges_e": {"Al": 2.79, "N": -2.21, "O": -1.9, "Si": 3.16}}, "run_times": ["r²SCAN+rVV10 relaxation, perturbation theory with a field and Allen–Feldman sums in our DFT code, 6 runs (99 to 101 atoms): 337 to 454 s each on 16 vCPUs (AMD EPYC)."]}